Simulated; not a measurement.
{"formula": "C12H12BIN8Pb", "space_group": "P-1", "property": "orbital make-up of the electronic states", "method": {"name": "r²SCAN+rVV10, with Löwdin's projections of the states", "program": "our DFT code", "known_error": "In our tests on 61 crystals, our DFT code and VASP agreed within 0.05 eV on a centre and 1 point on a share nine times in ten, but another choice of orbitals often changes a share by 10 to 60% of itself, and typically moves a centre by 0.1 eV, or by 0.3 for an early metal's d and 0.7 for a metal's p."}, "notes": ["Our DFT code projects the states on free atoms' orbitals, made orthogonal by Löwdin's method, and our own script averages over energy, so counts and shares are approximate.", "A shell's centre is the mean energy of the middle 80% of its filled states, over all its element's atoms, and its marks are the means around their 10% and 90% points. Its count includes its share of the bonds, so a formally empty shell has one too.", "Energies are from the valence-band top, and states are counted down to −12 eV, or −17 for Pb 6s. A shell may have gaps between its marks, so its centre is a mean and needn't be a level. Weight in a distant band can pull a mark far out, and the centre too.", "The shares of the highest filled and the lowest empty state are means over any states that are degenerate with them. Those within 0.3 eV can differ, since a flatter band nearby can outweigh that state.", "The rest of the states lies in shells that aren't named, such as most elements' outer s, or in no orbital, as between the atoms.", "These states are calculated without spin–orbit coupling, which would split I 5p and Pb 6p.", "The remaining notes are on the crystal's structure and ground state.", "Without spin–orbit coupling, the gap in r²SCAN+rVV10 of a halide of Tl or Pb is typically about 10% too narrow.", "With spin–orbit coupling a gap in r²SCAN+rVV10 is usually too narrow, so it needn't be nearer the real one than the gap without."], "caution": "The crystal's structure or ground state is in some doubt; see the notes after the results.", "structure": {"cell": {"a": 8.449, "b": 10.052, "c": 10.88, "alpha": 101.67, "beta": 105.27, "gamma": 103.9}, "sites": [["Pb", "2i", 0.0492, 0.1689, 0.1417], ["B", "2i", 0.2737, 0.3553, 0.7285], ["C", "2i", 0.0309, 0.7536, 0.4529], ["C", "2i", 0.0918, 0.7974, 0.5883], ["C", "2i", 0.1485, 0.1101, 0.7649], ["C", "2i", 0.1651, 0.5742, 0.7655], ["C", "2i", 0.157, 0.6046, 0.9649], ["C", "2i", 0.1868, 0.2848, 0.4718], ["C", "2i", 0.2063, 0.4854, 0.9345], ["C", "2i", 0.286, 0.5456, 0.2937], ["C", "2i", 0.3461, 0.1167, 0.9403], ["C", "2i", 0.4027, 0.2384, 0.9062], ["C", "2i", 0.434, 0.6471, 0.3058], ["C", "2i", 0.4558, 0.4336, 0.2396], ["N", "2i", 0.0465, 0.228, 0.3657], ["N", "2i", 0.1321, 0.6598, 0.8585], ["N", "2i", 0.1471, 0.2983, 0.5849], ["N", "2i", 0.1859, 0.0369, 0.8508], ["N", "2i", 0.212, 0.467, 0.8069], ["N", "2i", 0.2761, 0.2336, 0.7936], ["N", "2i", 0.3007, 0.412, 0.2519], ["N", "2i", 0.4575, 0.4252, 0.7293], ["H", "2i", 0.0303, 0.076, 0.6822], ["H", "2i", 0.0982, 0.7588, 0.3816], ["H", "2i", 0.1551, 0.5857, 0.6674], ["H", "2i", 0.1407, 0.6548, 0.0562], ["H", "2i", 0.2232, 0.8459, 0.6543], ["H", "2i", 0.1706, 0.5593, 0.3116], ["H", "2i", 0.2384, 0.4141, 0.9918], ["H", "2i", 0.3167, 0.3154, 0.4689], ["H", "2i", 0.4082, 0.081, 1.0218], ["H", "2i", 0.4697, 0.7623, 0.3338], ["H", "2i", 0.4923, 0.6505, 0.7915], ["H", "2i", 0.5221, 0.3249, 0.9487], ["I", "2i", 0.3179, 0.0094, 0.2563]], "relaxed_in": "r²SCAN+rVV10", "starting_structure": "a measured one from the Crystallography Open Database"}, "values": {"filled_shells": {"Pb 6s": {"electrons_per_atom": 1.9, "centre_eV": -5.99, "lower_mark_eV": -8.9, "upper_mark_eV": -1.0}, "Pb 6p": {"electrons_per_atom": 1.3, "centre_eV": -2.95, "lower_mark_eV": -7.5, "upper_mark_eV": -0.7}, "B 2p": {"electrons_per_atom": 1.5, "centre_eV": -7.29, "lower_mark_eV": -10.5, "upper_mark_eV": -4.9}, "C 2p": {"electrons_per_atom": 2.7, "centre_eV": -5.37, "lower_mark_eV": -10.1, "upper_mark_eV": -0.9}, "N 2p": {"electrons_per_atom": 3.6, "centre_eV": -5.33, "lower_mark_eV": -10.5, "upper_mark_eV": -2.1}, "H 1s": {"electrons_per_atom": 0.7, "centre_eV": -7.04, "lower_mark_eV": -10.3, "upper_mark_eV": -5.1}, "I 5p": {"electrons_per_atom": 5.6, "centre_eV": -0.33, "lower_mark_eV": -1.2, "upper_mark_eV": -0.1}}, "shares_within_0.3_eV_of_the_valence_band_top_percent": {"I 5p": 79, "C 2p": 10, "N 2p": 4, "Pb 6s": 3, "Pb 6p": 1, "the rest": 2}, "shares_within_0.3_eV_of_the_conduction_band_bottom_percent": {"C 2p": 36, "Pb 6p": 25, "N 2p": 22, "I 5p": 2, "H 1s": 1, "Pb 6s": 1, "B 2p": 1, "the rest": 13}, "shares_of_the_highest_filled_state_percent": {"I 5p": 80, "Pb 6s": 7, "N 2p": 6, "C 2p": 3, "Pb 6p": 2, "the rest": 3}, "shares_of_the_lowest_empty_state_percent": {"C 2p": 38, "Pb 6p": 23, "N 2p": 21, "H 1s": 1, "I 5p": 1, "B 2p": 1, "Pb 6s": 1, "the rest": 14}}, "ground_state": {"method": "r²SCAN+rVV10", "program": "our DFT code", "energy_above_hull_meV_per_atom": 168, "magnetic_order": "none"}, "notes_on_the_results": {"notes": ["What a shell has below the lowest energy that is counted, as in the 2s bands of N, O and F, is left out, so its count can be short. That limit may run through a band here, so the marks and centres of B 2p, C 2p, N 2p and H 1s may depend on it.", "The remaining notes are on the crystal's structure and ground state.", "The ground state's band edges weren't searched for again with spin–orbit coupling, so its gap with that may be too wide."]}, "run_times": {"this_property": ["Our DFT code, r²SCAN+rVV10 single point with density of states (70 atoms, 36 k-points, 252-point k-mesh for the density of states): 3.7 min on 16 vCPUs (AMD EPYC)."]}}